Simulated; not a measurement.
{"formula": "VAu2", "space_group": "Immm", "property": "magnetocrystalline anisotropy and orbital moments", "method": {"name": "r²SCAN with spin–orbit coupling, in the projected form, by second variation, summed by tetrahedra", "program": "dft", "known_error": "On 20 ferromagnetic metals in our tests, given their measured structures and orders, it had the measured easy direction for 16 and the anisotropy constant within a factor of two for 10, but another order can reverse its sign. r²SCAN has no unique form for spins that can tilt. On 60 random magnets with small cells, in the DFT code but with smearing, older PAW data and coarser k-meshes, the spin–orbit part in its multicollinear form, which we trust less, differed from the projected form's by a median of 21%, and had the other sign for 6. In the projected form, second variation came within 10% of self-consistent runs for 56 of the 58 of those that had both."}, "notes": ["These values belong to the calculated collinear order, which may well not be the real one, and another order would have others.", "In the calculated order, spins are opposed in all of the V–V pairs at 3.27 Å and in none at 3.58 Å. The real crystal's pattern can be another.", "With so heavy an element, second variation can be a third off a self-consistent result.", "The anisotropy is for 0 K, and includes the dipolar energy. We haven't tested the orbital moments against measurements.", "The remaining notes are on the crystal's structure and ground state.", "A measured crystal that otherwise matches it is reported with a distortion to a lower symmetry, which the calculated one lacks.", "r²SCAN can give a metal moments that are too large, or that the real one lacks, and can choose the wrong order.", "r²SCAN's large moments on V made several metals' volumes over 5% too large in our tests."], "caution": "The crystal's structure or ground state is in some doubt; see the notes after the results.", "values": {"anisotropy_constant_MJ_per_m3": 3.4, "anisotropy_energy_meV_per_magnetic_atom": 1.1, "easy_axis": "[1 −0.03 0.76]", "hard_axis": "[1 0.04 −0.19]", "direction_is_clear_of_the_k_point_error": true, "orbital_moments_μB": {"spins along [1 −0.03 0.76]": {"V": 0.025}, "spins along [−0.03 1 0.01]": {"V": -0.018}}}, "structure": {"cell": {"a": 3.265, "b": 3.576, "c": 8.574}, "sites": [["V", "2a", 0, 0, 0], ["Au", "4i", 0, 0, 0.3368]], "relaxed_in": "r²SCAN", "starting_structure": "a measured one from the Crystallography Open Database"}, "ground_state": {"method": "r²SCAN", "program": "dft", "energy_above_hull_meV_per_atom": 0, "magnetic_order": "antiferromagnetic"}, "notes_on_the_results": {"notes": ["Spin–orbit coupling is added to the collinear state by second variation. In r²SCAN the spin moments within atomic spheres are V ±2.21 μB.", "The easiest direction is [1 −0.03 0.76]. Spins along [−0.03 1 0.01] cost 1.06 meV per magnetic atom more, and along [1 0.04 −0.19], the hardest, 1.31. The barrier between the first two is K = 3.40 MJ/m³, to within about 0.08 from the k-points and how they are summed.", "In meV per magnetic atom, the energy along [−0.03 1 0.01] less that along [1 −0.03 0.76] is made of +1.09 from spin–orbit coupling in second variation with smearing, −0.01 from removing the smearing and −0.02 from the dipolar fields between the atoms (without a sample's shape). Half the change in each element's spin–orbit energy is V −0.05, Au +1.08. That splits what two elements cause together equally between them, and would add up to the first part if second order were exact.", "Orbital moments are means over a site's atoms, projected on orthogonalised (Löwdin) atomic orbitals, in second variation, and positive where parallel to the atom's spin.", "The dipolar part is summed over the spin density of the run without spin–orbit coupling. It leaves out each atom's field on itself, taking an atom to be all the points that lie nearest to it.", "In its projected form, r²SCAN sees the spin density only along the direction that is being tested, so a tilt of the spins away from that direction has no exchange field.", "The finest k-mesh has 1,920 points. The directions' energies are summed on it by tetrahedra, which have no smearing but converge more slowly with the k-mesh. The density, the spin and orbital moments and the elements' shares have a Gaussian smearing of 0.1 eV. The PAW data and the cutoff, of 462 eV, are the defaults of the DFT code.", "The remaining notes are on the crystal's structure and ground state.", "The crystal's relaxation began in space group Cmcm with 6 atoms in the primitive cell, and ended within 0.03 Å of the higher symmetry of space group Immm.", "Learned potentials relaxed some other structures of this formula and put them higher, and DFT didn't calculate them, so one may still be lower."]}, "run_times": {"this_property": ["r²SCAN single point (12 atoms, 240 k-points, spin-polarised): 20 s on 16 vCPUs (Intel Xeon).", "NumPy and SciPy, dipolar sum over the spin density: 2 s on 16 vCPUs (Intel Xeon).", "r²SCAN single point with force-theorem magnetic anisotropy, continued from the converged state (12 atoms, 240 k-points, 1,920-point k-mesh for the non-self-consistent bands, spin-polarised): 6.7 min on 16 vCPUs (Intel Xeon).", "Together these used 1.9 vCPU-hours."]}}